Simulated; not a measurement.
{"formula": "Li2Pt(OH)6", "space_group": "P-3", "property": "one free layer's structure and bands, and the energy to peel it off the crystal", "method": {"name": "r²SCAN+rVV10, with HSE06 for the gap that is marked so", "program": "dft", "known_error": "In our tests its exfoliation energies lay within the wide scatter of measurements for three crystals and 35% under the one measurement for a fourth, the gaps of 11 monolayers were on average a fifth narrower than tunnelling spectra give on a substrate (which itself narrows them), and the ionisation energies of three dichalcogenides were within 0.15 eV of the usual values on a substrate, so that with the narrow gaps their affinities came out 0.4 to 0.6 eV too large, while wide-gap BN's ionisation energy was 1.5 eV too small. Those tests were all without HSE06."}, "notes": ["The layers touch through hydrogen atoms and may be held by hydrogen bonds, which hold none of the crystals in our tests.", "The layer's other figures leave out spin–orbit coupling.", "The shortest contact between the crystal's layers is H–H.", "The layer was relaxed with about 14 Å of vacuum between its images, keeping its symmetry, and wasn't tested for distortions or unstable vibrations. Its cell is converged to about 0.3% by its stress, with any steps made between relaxations in fixed cells.", "The space group and the ground state are the bulk crystal's, as are the sizes of the errors in the later notes, though their warnings about the method hold for the layer too.", "The remaining notes are on the crystal's structure and ground state.", "In our tests on compounds of Rh, Ir, Pd, Pt or Au with oxygen or a halogen, the gap in r²SCAN+rVV10 was typically 30 to 50% narrower than HSE06's, which may itself be too wide."], "caution": "Some of these results are doubtful; see the notes after them.", "values": {"exfoliation_energy_meV_per_Å2": 48.7, "exfoliation_energy_meV_per_atom": 79, "layer_band_gap_eV": 3.57, "layer_gap_is_direct": true, "layer_valence_top_at": "M", "layer_conduction_bottom_at": "M", "layer_band_gap_hse06_eV": 4.98, "layer_band_gap_with_spin_orbit_eV": 3.43, "layer_ionisation_energy_eV": 5.01, "layer_electron_affinity_eV": 1.44, "layer_magnetic_order": "none", "layer_thickness_between_outermost_nuclei_Å": 3.61, "layer_strain_when_freed_percent": -0.7, "layer_spacing_in_the_crystal_Å": 4.45, "shortest_contact_between_layers_Å": 1.86}, "structure": {"free_layer": {"layer_group_in_its_standard_setting": "p-3", "cell": {"a": 5.278, "b": 5.278, "gamma": 120.0}, "columns": ["element", "x", "y", "height_Å"], "atoms": [["Li", 0.3333, 0.6667, -0.341], ["Li", 0.6667, 0.3333, 0.341], ["Pt", 0.0, 0.0, 0.0], ["O", 0.3241, 0.016, -1.107], ["O", 0.6919, 0.6759, -1.107], ["O", 0.984, 0.3081, -1.107], ["O", 0.016, 0.6919, 1.107], ["O", 0.3081, 0.3241, 1.107], ["O", 0.6759, 0.984, 1.107], ["H", 0.353, 0.1533, -1.807], ["H", 0.8004, 0.647, -1.807], ["H", 0.8467, 0.1996, -1.807], ["H", 0.1533, 0.8004, 1.807], ["H", 0.1996, 0.353, 1.807], ["H", 0.647, 0.8467, 1.807]], "relaxed_in": "r²SCAN+rVV10"}, "bulk_crystal": {"cell": {"a": 5.315, "c": 4.45}, "sites": [["Li", "2d", "1/3", "2/3", 0.0447], ["Pt", "1a", 0, 0, 0], ["O", "6g", -0.0073, 0.3168, 0.2423], ["H", "6g", 0.138, 0.7743, 0.5879]], "relaxed_in": "r²SCAN+rVV10", "starting_structure": "a calculated one from the Materials Project"}}, "ground_state": {"method": "r²SCAN+rVV10", "program": "dft", "energy_above_hull_meV_per_atom": 0, "magnetic_order": "none"}, "notes_on_the_results": {"notes": ["In the search for a better stacking of the layers, at least one stacking formed or broke a bond as its atoms relaxed, and is counted as it was before that.", "Where the edges lie is less sure than the gap, since other valleys may come close.", "In HSE06, by the DFT code, at the same positions and without spin–orbit coupling, the layer's gap is 4.98 eV, direct or nearly so. The crystal's gap in HSE06 is 4.53 eV.", "In the DFT code's r²SCAN+rVV10, the layer's gap is 3.43 eV with spin–orbit coupling and 3.57 eV without."]}, "run_times": {"this_property": ["r²SCAN+rVV10 single point, 9 runs (15 atoms): from 6 s to 13 s (both of those: 150 k-points) on 4 vCPUs (AMD EPYC), summing to 82 s.", "r²SCAN+rVV10 single point, 4 runs (15 atoms, 150 k-points): 6 to 7 s each on 16 vCPUs (AMD EPYC), summing to 27 s.", "r²SCAN+rVV10 relaxation in a fixed cell, 5 runs (15 atoms): from 7 s (25 k-points, cell with vacuum, 4 steps) to 14 s (150 k-points, 8 steps) on 16 vCPUs (AMD EPYC), summing to 46 s.", "r²SCAN+rVV10 single point with band energies, 4 runs (15 atoms, 25 k-points, cell with vacuum): from 5 s (bands at 20 k-points) to 10 s (bands at 41 k-points) on 16 vCPUs (AMD EPYC), summing to 30 s.", "HSE06 single point with band energies, 2 runs (15 atoms, bands at 1 k-point): 11 s (48 k-points) and 16 s (12 k-points, cell with vacuum) on 16 vCPUs (AMD EPYC).", "r²SCAN+rVV10+SOC single point with band energies, 2 runs (15 atoms, 32 k-points, cell with vacuum): 10 s (bands at 10 k-points) and 10 s (with a search for the band edges over many further k-points) on 16 vCPUs (AMD EPYC).", "Together these used 45 vCPU-minutes."]}}